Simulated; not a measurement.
{"formula": "AsSeI", "space_group": "P2_1/c", "property": "Seebeck coefficient against doping and temperature", "of": {"carriers": "electrons"}, "method": {"name": "Boltzmann equation at a constant relaxation time, on r²SCAN's bands with spin–orbit coupling and without rVV10", "program": "The DFT code and BoltzTraP2 26.3.1", "known_error": "In our only tests with gaps over 1 eV in r²SCAN, on three oxides and TiCoSb, whose gaps reach 2.2 eV, it fell short of all 14 measured coefficients, typically by a third. Our checks add no k-points between the lines that a note describes, so a value can occasionally be off by several times what they show, above all where many bands cross near an edge, as in a supercell."}, "notes": ["Each mass is that of one parabolic band with as many electrons and the same conductivity or Seebeck coefficient.", "The values without an axis are for grains of all orientations side by side. In so low a symmetry the axes are the conductivity's principal ones, which are found anew at each doping and temperature.", "While one sign of carrier conducts, the coefficient depends on how the relaxation time changes with energy, and not on its length. The second set of values has scattering in proportion to the density of states, which in doped crystals missed measurements by more, nearly always falling short, and sometimes had the wrong sign.", "The highest power factor is sought among the dopings of 10¹⁷ to 10²¹ per cm³ that give the coefficient the carriers' own sign, and leave the Fermi level within 0.5 eV of the gap.", "Doping only moves the Fermi level in the static crystal's bands, which is crude at 10²¹ per cm³. Phonon drag and polarons are left out, and whether the crystal can be so doped or so heated isn't calculated.", "The remaining notes are on the crystal's structure and ground state.", "The gap in r²SCAN+rVV10 is typically 20 to 30% too narrow, by our tests."], "values": {"net_doping_per_cm3": [1e+18, 1e+19, 1e+20, 1e+21], "seebeck_coefficient_microvolt_per_K": {"300 K": [-514, -319, -150, -51], "600 K": [-630, -433, -244, -92], "900 K": [-692, -495, -300, -127]}, "seebeck_coefficient_with_scattering_by_density_of_states_microvolt_per_K": {"300 K": [-443, -248, -76, -16], "600 K": [-544, -346, -159, -42], "900 K": [-611, -413, -221, -73]}, "seebeck_coefficient_by_axis_microvolt_per_K": {"best conducting": {"300 K": [-512, -317, -151, -61], "600 K": [-638, -440, -253, -102], "900 K": [-702, -504, -310, -135]}, "second": {"300 K": [-514, -319, -146, -27], "600 K": [-614, -416, -225, -71], "900 K": [-672, -475, -281, -116]}, "third": {"300 K": [-525, -329, -156, -43], "600 K": [-630, -432, -241, -75], "900 K": [-682, -484, -288, -102]}}, "conductivity_over_relaxation_time_1e18_per_ohm_m_s": {"300 K": [0.036, 0.36, 3.2, 19], "600 K": [0.027, 0.26, 2.5, 17], "900 K": [0.021, 0.21, 2.0, 15]}, "conductivity_over_relaxation_time_by_axis_1e18_per_ohm_m_s": {"best conducting": {"300 K": [0.064, 0.63, 5.6, 37], "600 K": [0.048, 0.48, 4.5, 34], "900 K": [0.039, 0.39, 3.7, 31]}, "second": {"300 K": [0.03, 0.3, 2.8, 12], "600 K": [0.021, 0.21, 1.9, 11], "900 K": [0.015, 0.15, 1.4, 9.6]}, "third": {"300 K": [0.014, 0.14, 1.3, 7.8], "600 K": [0.011, 0.11, 1.0, 6.6], "900 K": [0.0082, 0.081, 0.78, 5.6]}}, "undoped_seebeck_coefficient_microvolt_per_K": {"900 K": -307}, "undoped_seebeck_coefficient_with_scattering_by_density_of_states_microvolt_per_K": {"900 K": -585}, "undoped_seebeck_coefficient_by_axis_microvolt_per_K": {"best conducting": {"900 K": -528}, "second": {"900 K": null}, "third": {"900 K": -314}}, "undoped_conductivity_over_relaxation_time_1e18_per_ohm_m_s": {"900 K": 0.00072}, "undoped_conductivity_over_relaxation_time_by_axis_1e18_per_ohm_m_s": {"best conducting": {"900 K": 0.0012}, "second": {"900 K": 0.0007}, "third": {"900 K": 0.00028}}, "undoped_carriers_of_each_sign_per_cm3": {"900 K": 2.3e+16}, "fermi_level_above_the_conduction_band_bottom_eV": {"300 K": [-0.09, -0.03, 0.05, 0.19], "600 K": [-0.25, -0.13, 0.0, 0.18], "900 K": [-0.44, -0.26, -0.07, 0.15]}, "conductivity_mass_in_electron_masses": {"300 K": [0.78, 0.79, 0.87, 1.5], "600 K": [1.1, 1.1, 1.1, 1.6], "900 K": [1.4, 1.4, 1.4, 1.8]}, "seebeck_mass_in_electron_masses": {"300 K": [1.2, 1.2, 1.3, 1.7], "600 K": [1.4, 1.5, 1.5, 1.6], "900 K": [1.6, 1.6, 1.6, 1.6]}, "highest_power_factor_over_relaxation_time_1e10_W_per_m_K2_s": {"300 K": 7.6, "600 K": 18, "900 K": 27}, "doping_at_that_power_factor_per_cm3": {"300 K": 2e+20, "600 K": 4e+20, "900 K": 5e+20}, "seebeck_coefficient_at_that_power_factor_microvolt_per_K": {"300 K": -114, "600 K": -155, "900 K": -170}, "gap_of_these_bands_eV": 1.55}, "structure": {"cell": {"a": 8.898, "b": 4.096, "c": 12.991, "beta": 130.44}, "sites": [["As", "4e", 0.2206, 0.1267, 0.3615], ["Se", "4e", 0.0882, 0.5453, 0.1852], ["I", "4e", 0.3588, -0.003, 0.0809]], "relaxed_in": "r²SCAN+rVV10", "starting_structure": "a measured one from the Crystallography Open Database"}, "ground_state": {"method": "r²SCAN+rVV10", "program": "dft", "energy_above_hull_meV_per_atom": 0, "magnetic_order": "none"}, "notes_on_the_results": {"notes": ["The bands have a gap of 1.55 eV, against a gap of 1.60 eV without spin–orbit coupling.", "Within 0.3 eV of their bottom, the conduction bands have minima at the zone-boundary point k = (0.5, 0, 0) (one valley) and at the zone-boundary point k = (0.5, 0, 0) (one valley, 0.04 eV higher). Here k is in the reciprocal axes of the conventional cell. Valleys with a barrier of under 15 meV between them count as one. Where two bands cross, the interpolation can make the crossing look like a valley.", "The sums count the calculated bands' states within 1.2 eV of the band edges, with BoltzTraP2's limit on the Fermi function's argument (fd._FD_XMAX) set to 60. For the second set, our script finds the mean squared velocity at each energy in bins of 0.005 meV, on up to eight randomly shifted k-meshes.", "BoltzTraP2 interpolated the bands from 597 k-points that symmetry leaves distinct, and misses further points near the edges by about 1 meV. The crystal's lattice planes lie up to 9.9 Å apart, so each k-point near a band edge was put on a line of 12 across the zone, at right angles to those planes. As a check, the sums were repeated with lines of half as many, and with a Fourier series that is smoother from one line to the next, each time with other random shifts. That changes the given tables of Seebeck coefficients and conductivities by 3% or less, with a coefficient's size taken as at least 86 μV/K and at most 500. Any that it changes by over 5%, or doesn't give, is null, as is an axis's coefficient wherever its conductivity is. So is any mass or power factor that rests on one, or itself changes by over 10%, or whose best doping isn't settled.", "The undoped values hang on the gap, and the coefficient above all on the assumption that electrons and holes have the same relaxation time. At 900 K they hold only for a perfect crystal, since a real one's defects can outnumber so few carriers. At 300 and 600 K so few carriers cross the gap that they aren't given."]}, "run_times": {"this_property": ["r²SCAN single point, 2 runs (12 atoms): 14 s (30 k-points) and 23 s (108 k-points) on 4 vCPUs (AMD EPYC).", "r²SCAN single point with band energies (12 atoms, 30 k-points, bands at 85 k-points): 13 s on 16 vCPUs (AMD EPYC).", "r²SCAN single point with band energies (12 atoms, 30 k-points, bands at 22 k-points): 17 s on 4 vCPUs (AMD EPYC).", "r²SCAN+SOC single point with band energies, 3 runs (12 atoms, 30 k-points): from 37 s (bands at 35 k-points) to 2.0 min (bands at 131 k-points) on 16 vCPUs (Intel Xeon), summing to 4.6 min.", "r²SCAN+SOC single point with band energies, 2 runs (12 atoms, 30 k-points, bands at 177 k-points): 2.9 to 4.7 min each on 16 vCPUs (Intel Xeon).", "BoltzTraP2, band interpolation and Boltzmann transport, 3 runs (12 atoms, 15 bands): from 16 s (597 irreducible k-points) to 20 s (423 irreducible k-points) on 4 vCPUs (AMD EPYC), summing to 55 s.", "BoltzTraP2, band interpolation and search for valleys (12 atoms, 15 bands, 249 irreducible k-points): 2 s on 4 vCPUs (Intel Xeon).", "Together these used 3.4 vCPU-hours."]}}